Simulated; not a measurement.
{"formula": "Sc2TeS", "space_group": "R3m", "property": "surface energy and work function", "of": {"face": "(0 1 -1 2)", "terminations": ["Te, with Sc at 0.43 Å beneath it as cut", "Sc, with S at 0.60 Å, Sc at 1.24 Å and Te at 1.67 Å beneath it as cut"]}, "method": {"name": "r²SCAN on a slab", "program": "dft", "known_error": "In our r²SCAN tests, work functions were 0.2 eV too low on average and up to 0.7 (37 faces of 16 crystals), and five elements' mean surface energies within 21% of measurement; compounds' are untested."}, "notes": ["The surface stress is rough: in our test on one face of a metal, it went from 0.8 to 1.9 N/m with the mesh and the thickness.", "The cut breaks 7.4 Sc–S (2.56 to 2.62 Å), 7.4 Sc–Sc (3.52 Å) and 7.4 Sc–Te (2.95 to 2.98 Å) bonds per nm², for the two new faces together.", "The slab's two sides differ, so its energy and stress are their means, and any pair of numbers is in the order of the terminations.", "The slab is bare and stoichiometric. A learned potential (PET-OMat) chose its cut and starting positions, from which r²SCAN relaxed it, with its middle held. A reconstruction may have been missed, and no other thickness was tried.", "The values leave out spin–orbit coupling."], "caution": "The crystal's structure or ground state is in some doubt; see the notes after the results.", "structure": {"cell": {"a": 3.809, "c": 20.165}, "sites": [["Sc", "3a", 0, 0, 0], ["Sc", "3a", 0, 0, 0.197], ["Te", "3a", 0, 0, 0.4306], ["S", "3a", 0, 0, 0.6013]], "relaxed_in": "r²SCAN", "starting_structure": "a calculated one from the Alexandria database", "slab": {"atoms": 20, "thickness_A": 15.7, "surface_cell": {"a": 3.81, "b": 7.07, "gamma": 90.0}}}, "values": {"mean_surface_energy_J_per_m2": 0.83, "work_function_eV": [3.89, 2.67], "mean_tensile_surface_stress_averaged_over_directions_N_per_m": 0.3, "outer_atoms_move_out_from_slab_middle_A": [{"Te": 0.23}, {"Sc": -0.4}]}, "ground_state": {"method": "r²SCAN", "program": "dft", "energy_above_hull_meV_per_atom": 41, "magnetic_order": "none"}, "notes_on_the_results": {"notes": ["The remaining notes are on the crystal's structure and ground state.", "The crystal lies 41 meV per atom above another structure of this formula, one built by analogy with a form of Sc₂CTe, in space group P6_3/mmc.", "The ground state's bands, in r²SCAN, touch or overlap only slightly, and that functional can close a real gap."]}, "run_times": {"this_property": ["The learned potential PET-OMat, first guess at the structure, which DFT may not use (4 atoms): 6 s on 4 vCPUs (Intel Xeon).", "The learned potential PET-OMat, screening and relaxations of candidate slabs, 3 runs (at most 112 atoms): from 18 s (1 face) to 1.7 min (12 faces) on 16 vCPUs (Intel Xeon), summing to 2.4 min.", "r²SCAN relaxation in a fixed cell, 3 runs (cell with vacuum): from 34 s (16 atoms, 60 k-points, 6 steps) to 54 s (24 atoms, 50 k-points, 5 steps) on 16 vCPUs (AMD EPYC), summing to 2.2 min.", "r²SCAN single point, 4 runs: from 24 s (16 atoms, 135 k-points, cell with vacuum) to 58 s (24 atoms, 105 k-points, cell with vacuum) on 16 vCPUs (AMD EPYC), summing to 2.9 min.", "r²SCAN single point, 2 runs (4 atoms): 59 s (2,520 k-points) and 71 s (2,730 k-points) on 4 vCPUs (AMD EPYC).", "Together these used 2.1 vCPU-hours.", "These runs were for 3 cuts of its faces together."]}}